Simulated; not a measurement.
{"series": "Core levels after adsorption of compounds of Al on Si(100)-(2×1), with one F on each dimer atom", "what_changes": "the ligands", "about": "These values are gathered from the members' own records, and the series may have further members that aren't given here. A pair of members is compared in the methods that have both. The methods disagree on it if two put it in opposite orders, each by more than any stated margin, and it's otherwise too close to tell if one is within that margin. Signs are counted likewise. A percentage is null where the mean size is within the margin. Agreement between methods doesn't show that they're right.", "quantities": [{"quantity": "Al 2p3/2 binding energy from the clean face's vacuum level, in eV", "methods_and_checks": ["Plane-wave PAW DFT in VASP 6.6.1, as the difference of total energies with and without a core hole, corrected on a surface for the hole's periodic images. Each functional takes the same structure, which r²SCAN+rVV10 in our DFT code relaxed, mostly from a learned potential's proposal. Each element's binding energies are tied to one measured line, so the functionals' agreement on their size shows little, and it's their changes between members that test them. The runs have a frozen core, and on our test molecules r²SCAN's 2p shifts of Al, Si, P and S were on average 6 to 7% larger than all-electron PySCF's, by up to 0.6 eV, and some metals' were off by as large a share or more. A small shift whose initial- and final-state parts nearly cancel can be off by a larger one. A member with unlike atoms of an element gives the sort that its note names. Unless the quantity names an element, that atom can be of another element from one member to the next, as the one that binds comes first. Outside metals each face has its own zero, its vacuum level, so a change of binding energy between faces includes that of their potentials, and spectra wouldn't show it as it stands. Members can differ in their site and coverage, and their own records have the known errors."], "members": [{"member": "AlCl3", "note": "2p3/2 of Al in AlCl3, bonded to 3 Cl, and to F of the surface; its sort is unchecked against measurements", "r²SCAN": 81.4, "HSE06": 81.38, "PBEsol": 81.08}, {"member": "AlMe2Cl", "note": "2p3/2 of Al in AlMe2Cl, bonded to 2 C and Cl, and to F of the surface; its sort is unchecked against measurements", "r²SCAN": 79.54, "HSE06": 79.51, "PBEsol": 79.38}, {"member": "AlMe3", "note": "2p3/2 of Al in AlMe3, bonded to 3 C, and to F of the surface; its sort is unchecked against measurements", "r²SCAN": 78.1, "HSE06": 78.04, "PBEsol": 78.01}, {"member": "AlMe2(OiPr)", "note": "2p3/2 of Al in AlMe2(OiPr), bonded to O and 2 C, and to F of the surface; its sort is unchecked against measurements", "r²SCAN": 80.33, "HSE06": 80.33, "PBEsol": 80.13}, {"member": "AlEt3", "note": "2p3/2 of Al in AlEt3, bonded to 3 C, and to F of the surface; its sort is unchecked against measurements", "r²SCAN": 77.78, "HSE06": 77.72, "PBEsol": 77.71}], "agreement": {"margin": 0.1, "all methods": {"on_each_member's_sign": {"agree": 5, "disagree": 0}, "on_each_pair's_order": {"agree": 10, "disagree": 0}}, "HSE06 against r²SCAN": {"on_each_member's_sign": {"agree": 5, "disagree": 0}, "on_each_pair's_order": {"agree": 10, "disagree": 0}, "mean_difference": -0.034, "mean_absolute_difference_as_percent_of_the_mean_size": 0.0, "mean_absolute_difference_in_changes_between_members_as_percent_of_their_mean_size": 1.7}, "PBEsol against r²SCAN": {"on_each_member's_sign": {"agree": 5, "disagree": 0}, "on_each_pair's_order": {"agree": 10, "disagree": 0}, "mean_difference": -0.168, "mean_absolute_difference_as_percent_of_the_mean_size": 0.2, "mean_absolute_difference_in_changes_between_members_as_percent_of_their_mean_size": 6.4}}}, {"quantity": "shift of the named atom's line from the free molecule's, in eV", "methods_and_checks": ["Plane-wave PAW DFT in VASP 6.6.1, as the difference of total energies with and without a core hole, corrected on a surface for the hole's periodic images. Each functional takes the same structure, which r²SCAN+rVV10 in our DFT code relaxed, mostly from a learned potential's proposal. Each element's binding energies are tied to one measured line, so the functionals' agreement on their size shows little, and it's their changes between members that test them. The runs have a frozen core, and on our test molecules r²SCAN's 2p shifts of Al, Si, P and S were on average 6 to 7% larger than all-electron PySCF's, by up to 0.6 eV, and some metals' were off by as large a share or more. A small shift whose initial- and final-state parts nearly cancel can be off by a larger one. A member with unlike atoms of an element gives the sort that its note names. Unless the quantity names an element, that atom can be of another element from one member to the next, as the one that binds comes first. Outside metals each face has its own zero, its vacuum level, so a change of binding energy between faces includes that of their potentials, and spectra wouldn't show it as it stands. Members can differ in their site and coverage, and their own records have the known errors."], "members": [{"member": "AlCl3", "note": "2p3/2 of Al in AlCl3, bonded to 3 Cl, and to F of the surface; counted from free AlCl3's Al bonded to 3 Cl; its sort is unchecked against measurements", "r²SCAN": -1.24, "HSE06": -1.26, "PBEsol": -1.33}, {"member": "AlMe2Cl", "note": "2p3/2 of Al in AlMe2Cl, bonded to 2 C and Cl, and to F of the surface; counted from free AlMe2Cl's Al bonded to 2 C and Cl; its sort is unchecked against measurements", "r²SCAN": -0.91, "HSE06": -0.92, "PBEsol": -0.99}, {"member": "AlMe3", "note": "2p3/2 of Al in AlMe3, bonded to 3 C, and to F of the surface; counted from free AlMe3's Al bonded to 3 C; its sort is unchecked against measurements", "r²SCAN": -1.24, "HSE06": -1.26, "PBEsol": -1.31}, {"member": "AlMe2(OiPr)", "note": "2p3/2 of Al in AlMe2(OiPr), bonded to O and 2 C, and to F of the surface; counted from free AlMe2(OiPr)'s Al bonded to O and 2 C; its sort is unchecked against measurements", "r²SCAN": 0.89, "HSE06": 0.9, "PBEsol": 0.75}, {"member": "AlEt3", "note": "2p3/2 of Al in AlEt3, bonded to 3 C, and to F of the surface; counted from free AlEt3's Al bonded to 3 C; its sort is unchecked against measurements", "r²SCAN": -1.13, "HSE06": -1.16, "PBEsol": -1.16}], "agreement": {"margin": 0.1, "all methods": {"on_each_member's_sign": {"agree": 5, "disagree": 0}, "on_each_pair's_order": {"agree": 7, "disagree": 0, "too_close_to_tell": 3}}, "HSE06 against r²SCAN": {"on_each_member's_sign": {"agree": 5, "disagree": 0}, "on_each_pair's_order": {"agree": 7, "disagree": 0, "too_close_to_tell": 3}, "mean_difference": -0.014, "mean_absolute_difference_as_percent_of_the_mean_size": 1.7, "mean_absolute_difference_in_changes_between_members_as_percent_of_their_mean_size": 2.0}, "PBEsol against r²SCAN": {"on_each_member's_sign": {"agree": 5, "disagree": 0}, "on_each_pair's_order": {"agree": 9, "disagree": 0, "too_close_to_tell": 1}, "mean_difference": -0.082, "mean_absolute_difference_as_percent_of_the_mean_size": 7.6, "mean_absolute_difference_in_changes_between_members_as_percent_of_their_mean_size": 5.2}}}, {"quantity": "Cl 2p3/2 binding energy from the clean face's vacuum level, in eV", "methods_and_checks": ["Plane-wave PAW DFT in VASP 6.6.1, as the difference of total energies with and without a core hole, corrected on a surface for the hole's periodic images. Each functional takes the same structure, which r²SCAN+rVV10 in our DFT code relaxed, mostly from a learned potential's proposal. Each element's binding energies are tied to one measured line, so the functionals' agreement on their size shows little, and it's their changes between members that test them. The runs have a frozen core, and on our test molecules r²SCAN's 2p shifts of Al, Si, P and S were on average 6 to 7% larger than all-electron PySCF's, by up to 0.6 eV, and some metals' were off by as large a share or more. A small shift whose initial- and final-state parts nearly cancel can be off by a larger one. A member with unlike atoms of an element gives the sort that its note names. Unless the quantity names an element, that atom can be of another element from one member to the next, as the one that binds comes first. Outside metals each face has its own zero, its vacuum level, so a change of binding energy between faces includes that of their potentials, and spectra wouldn't show it as it stands. Members can differ in their site and coverage, and their own records have the known errors."], "members": [{"member": "AlCl3", "note": "2p3/2 of Cl in AlCl3, bonded to Al; the mean of 1 at 205.16 and 2 at 204.95 in r²SCAN; its sort is unchecked against measurements", "r²SCAN": 205.02, "HSE06": 205.03, "PBEsol": 204.99}, {"member": "AlMe2Cl", "note": "2p3/2 of Cl in AlMe2Cl, bonded to Al; its sort is unchecked against measurements", "r²SCAN": 204.37, "HSE06": 204.37, "PBEsol": 204.35}], "agreement": {"margin": 0.1, "all methods": {"on_each_member's_sign": {"agree": 2, "disagree": 0}, "on_each_pair's_order": {"agree": 1, "disagree": 0}}, "HSE06 against r²SCAN": {"on_each_member's_sign": {"agree": 2, "disagree": 0}, "on_each_pair's_order": {"agree": 1, "disagree": 0}, "mean_difference": 0.005, "mean_absolute_difference_as_percent_of_the_mean_size": 0.0, "mean_absolute_difference_in_changes_between_members_as_percent_of_their_mean_size": 1.5}, "PBEsol against r²SCAN": {"on_each_member's_sign": {"agree": 2, "disagree": 0}, "on_each_pair's_order": {"agree": 1, "disagree": 0}, "mean_difference": -0.025, "mean_absolute_difference_as_percent_of_the_mean_size": 0.0, "mean_absolute_difference_in_changes_between_members_as_percent_of_their_mean_size": 1.5}}}, {"quantity": "C 1s binding energy from the clean face's vacuum level, in eV", "methods_and_checks": ["Plane-wave PAW DFT in VASP 6.6.1, as the difference of total energies with and without a core hole, corrected on a surface for the hole's periodic images. Each functional takes the same structure, which r²SCAN+rVV10 in our DFT code relaxed, mostly from a learned potential's proposal. Each element's binding energies are tied to one measured line, so the functionals' agreement on their size shows little, and it's their changes between members that test them. The runs have a frozen core, and on our test molecules r²SCAN's 2p shifts of Al, Si, P and S were on average 6 to 7% larger than all-electron PySCF's, by up to 0.6 eV, and some metals' were off by as large a share or more. A small shift whose initial- and final-state parts nearly cancel can be off by a larger one. A member with unlike atoms of an element gives the sort that its note names. Unless the quantity names an element, that atom can be of another element from one member to the next, as the one that binds comes first. Outside metals each face has its own zero, its vacuum level, so a change of binding energy between faces includes that of their potentials, and spectra wouldn't show it as it stands. Members can differ in their site and coverage, and their own records have the known errors."], "members": [{"member": "AlMe2Cl", "note": "1s of C in AlMe2Cl, bonded to 3 H and Al; its sort is unchecked against measurements", "r²SCAN": 289.06, "HSE06": 289.11, "PBEsol": 289.14}, {"member": "AlMe3", "note": "1s of C in AlMe3, bonded to 3 H and Al; the mean of 1 at 288.44 and 2 at 288.22 in r²SCAN; its sort is unchecked against measurements", "r²SCAN": 288.29, "HSE06": 288.32, "PBEsol": 288.34}, {"member": "AlMe2(OiPr)", "note": "1s of C in AlMe2(OiPr), bonded to H, 2 C and O; its own record has a doubt; its sort is unchecked against measurements. Its energy was slow to settle, probably as electrons drifted into a level that the hole pulls down, so every functional's value may include some or all of that transfer.", "HSE06": 293.03, "PBEsol": 292.77}, {"member": "AlEt3", "note": "1s of C in AlEt3, bonded to 2 H, C and Al; its sort is unchecked against measurements", "r²SCAN": 288.27, "HSE06": 288.3, "PBEsol": 288.39}]}]}